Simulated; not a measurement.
{"formula": "CsNaNpBr6", "space_group": "P-31c", "property": "Mössbauer parameters", "of": {"nucleus": "237Np"}, "method": {"name": "r²SCAN", "program": "dft", "known_error": "In our tests its isomer shifts missed 6 measured ones by 6 mm/s on average, of a range of 92."}, "notes": ["The parameters are for atoms at rest. They are calculated with harder PAW data than usual. Velocities are for the γ ray of 59.54 keV. They are calculated without the U, on the structure and in the magnetic order that r²SCAN+U gave. The coupling is eQVzz, for the ground level's tabulated quadrupole moment Q of +3886 mb (Stone, IAEA, INDC(NDS)-0833, 2021).", "The isomer shift is against NpAl₂, from the density at the nucleus by a straight line that is fitted to the measured shifts of 6 sites. So few sites, of which only one is in a metal, make the known error itself unsure. The one of Np(VI) was missed by 16 mm/s when it was left out of the fit. We haven't compared this nucleus's calculated couplings with measured ones.", "Spin–orbit coupling is left out, which can move the gradients at and beside Np. In our tests it moved some heavy elements' by next to nothing, and Bi's in Bi₂Se₃ by over half.", "The gradients are those of the magnetic state, whose order, uneven filling of the orbitals or slight distortion can give a site a gradient or an asymmetry that the structure's symmetry forbids.", "The remaining notes are on the crystal's structure and ground state.", "The ground state's moments on neptunium are the spins alone, without the orbital moments that spin–orbit coupling brings. The real moments on neptunium, and their order, may be quite different, or they may vanish.", "With spin–orbit coupling a gap in r²SCAN+U is usually too narrow, so it needn't be nearer the real one than the gap without.", "r²SCAN+U can choose the wrong magnetic order, or give one to a crystal that really has none."], "caution": "The crystal's structure or ground state is in some doubt; see the notes after the results.", "structure": {"cell": {"a": 7.45, "c": 16.142}, "sites": [["Cs", "2b", 0, 0, 0], ["Na", "2c", "1/3", "2/3", 0.25], ["Np", "2d", "2/3", "1/3", 0.25], ["Br", "12i", 0.0191, 0.374, 0.6503]], "relaxed_in": "r²SCAN+U (U = 1 eV on Np)", "starting_structure": "a calculated one from the Alexandria database"}, "values": {"sites": {"Np": {"isomer_shift_mm_per_s": -2, "quadrupole_coupling_mm_per_s": null}}}, "ground_state": {"method": "r²SCAN+U", "program": "dft", "energy_above_hull_meV_per_atom": 20, "magnetic_order": "ferromagnetic", "kind_of_order_is_decided_in_this_method": false}, "notes_on_the_results": {"notes": ["At Np the calculation gives a quadrupole coupling eQVzz of −2.79 mm/s, from Vzz = −1.43 along c and η = 0, with Vzz in 10²¹ V/m².", "No quadrupole coupling is given as a value, since the f shell may be partly filled, and this calculation can't be relied on for which of its orbitals are filled.", "No hyperfine field is given, since at Np it usually comes mostly from the 5f electrons' orbital moment, which needs spin–orbit coupling.", "The remaining notes are on the crystal's structure and ground state.", "The magnetic order is undecided, since the lowest states are too close to rank with confidence. The spins lie 7.4 Å or more apart and hardly couple, so they would be paramagnetic at all but the lowest temperatures.", "The electrons with a U may settle in several states, and this is the lowest that a search found in this cell."]}, "run_times": {"this_property": ["r²SCAN single point (18 atoms, 18 k-points, spin-polarised): 79 s on 4 vCPUs (Intel Xeon).", "r²SCAN single point (18 atoms, 75 k-points, spin-polarised): 32 s on 16 vCPUs (Intel Xeon).", "r²SCAN single point with electric field gradients (18 atoms, 75 k-points, spin-polarised, 800 eV cutoff): 74 s on 16 vCPUs (AMD EPYC).", "Together these used 34 vCPU-minutes."]}}